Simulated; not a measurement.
{"formula": "LaVO4", "space_group": "P2_1/c", "property": "a U for most anions' p and metals' d shells, and the gap", "method": {"name": "ACBN0, starting from the crystal as relaxed in r²SCAN", "program": "Octopus 16.4; Quantum ESPRESSO 7.5", "run_in": "PBEsol+U by ACBN0", "as_run": ["Octopus calculated a U, less its J, for each shell below, from its own orbitals and occupations by ACBN0, self-consistently in PBEsol, without spin or spin–orbit coupling and with no atom moved."], "by_quantity": ["band gap: PBEsol with ACBN0's U's"], "in_general": "ACBN0 gives most anions' p shells and most metals' filled or filling d shells a U, from their Hartree–Fock energy, self-consistently in PBEsol without spin–orbit coupling. Its orbitals aren't orthogonalised, which can change gaps by 1 eV. A magnet starts from its ground state's order, and its orbitals' states aren't searched. On 67 crystals, four magnetic, our tests missed measured gaps by 0.5 eV on average, and by up to 2.4. Octopus calculates the U's and the bands, and Quantum ESPRESSO checks the gap with the same U's. Our own scripts read the gaps from them."}, "notes": ["Octopus calculated a U, less its J, for each shell below, from its own orbitals and occupations by ACBN0, self-consistently in PBEsol, without spin or spin–orbit coupling and with no atom moved.", "The band edges were sought on the k-mesh, and at the ground state's own edges and nearest valleys."], "values": {"band_gap_by_ACBN0_in_eV": 4.28, "mean_U_of_the_most_electronegative_anion's_p_shell_by_ACBN0_in_eV": 7.4}, "structure": {"cell": {"a": 6.724, "b": 7.29, "c": 8.4, "beta": 125.73}, "sites": [["La", "4e", 0.1756, 0.1564, 0.2781], ["V", "4e", 0.3138, 0.6649, 0.1988], ["O", "4e", 0.1116, 0.6562, 0.6141], ["O", "4e", 0.1814, 0.0016, 0.7541], ["O", "4e", 0.3424, 0.6054, 0.0181], ["O", "4e", 0.391, 0.2202, 0.1183]], "relaxed_in": "r²SCAN", "starting_structure": "a measured one from the Crystallography Open Database"}, "notes_on_the_results": {"notes": ["Hubbard U: V 3d 0.51, O1 2p 7.37, O2 2p 7.35, O3 2p 7.42 and O4 2p 7.33 eV. No other shell gets one. A state counts towards a U by its share on that shell, so the U is smaller, often by half, where the shell's band mixes with another.", "Band gap: those U's give 4.28 eV (Quantum ESPRESSO, which checks it, gives 4.29 eV). It is indirect, and the least direct one is 4.36 eV. In plain PBEsol, on the same structure, the gap is 3.57 eV."]}, "run_times": {"this_calculation": ["Octopus, PBEsol ACBN0 self-consistent DFT+U ground state with a second run without U (24 atoms, 2×2×2 k-mesh, 40×42×44 real-space grid): 37 min on 16 vCPUs (Intel Xeon)."]}}